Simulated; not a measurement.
{"formula": "Na2Ta2SeS3", "space_group": "P3m1", "property": "effective masses", "method": {"name": "r²SCAN without spin–orbit coupling or phonons, as the bare bands' conductivity masses, averaged over each edge's carriers at 300 K", "program": "The DFT code and BoltzTraP2 26.3.1", "known_error": "In our tests against HSE06 with spin–orbit coupling, r²SCAN's mean masses were 8% off for the electrons of 12 semiconductors and 13% off for the holes of nine, which were mostly too light."}, "notes": ["A carrier's mass is the harmonic mean over directions.", "The distance to the next band is the least at one k-point, among the states within 0.1 eV of the edge.", "Spin–orbit coupling on its heavy atoms can change the masses markedly.", "Coordinates of k are in the reciprocal axes of the conventional cell."], "structure": {"cell": {"a": 3.426, "c": 14.375}, "sites": [["Na", "1a", 0, 0, 0], ["Na", "1a", 0, 0, 0.4909], ["Ta", "1a", 0, 0, 0.2446], ["Ta", "1a", 0, 0, 0.735], ["Se", "1b", "1/3", "2/3", 0.8521], ["S", "1b", "1/3", "2/3", 0.6283], ["S", "1c", "2/3", "1/3", 0.1372], ["S", "1c", "2/3", "1/3", 0.3519]], "relaxed_in": "r²SCAN", "starting_structure": "a calculated one from the Open Quantum Materials Database"}, "values": {"electron_mass_mₑ": 0.55, "electron_masses_by_direction_mₑ": {"in the ab plane": 0.71, "along c": 0.38}, "electron_density_of_states_mass_mₑ": 1.9, "effective_density_of_conduction_states_at_300_K_per_cm3": 6.5e+19, "conduction_bottom_at": "near k = (0.15, 0.15, 0)", "distance_to_the_next_conduction_band_eV": 0.67, "hole_mass_mₑ": 0.64, "hole_masses_by_direction_mₑ": {"in the ab plane": 0.79, "along c": 0.46}, "hole_density_of_states_mass_mₑ": 0.65, "effective_density_of_valence_states_at_300_K_per_cm3": 1.3e+19, "valence_top_at": "Γ", "distance_to_the_next_valence_band_eV": 0.7}, "ground_state": {"method": "r²SCAN", "program": "dft", "energy_above_hull_meV_per_atom": 7, "magnetic_order": "none"}, "notes_on_the_results": {"notes": ["The remaining notes are on the crystal's structure and ground state.", "At its size, the gap in r²SCAN is typically 20 to 40% too narrow, by our tests, and can be under half the real one."]}, "run_times": {"this_property": ["r²SCAN single point with band energies, 2 runs (8 atoms, 225 k-points): 11 s (bands at 1 k-point) and 21 s (bands at 50 k-points) on 4 vCPUs (Intel Xeon).", "r²SCAN single point with band energies, 4 runs (8 atoms, 225 k-points): from 6 s (bands at 320 k-points) to 20 s (bands at 203 k-points) on 16 vCPUs, summing to 42 s.", "BoltzTraP2, band interpolation and Boltzmann transport (8 atoms, 3 bands, 466 irreducible k-points): 5 s on 4 vCPUs (Intel Xeon).", "Together these used 14 vCPU-minutes."]}}